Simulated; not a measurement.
{"formula": "Sr3AsP2", "space_group": "P-62m", "property": "orbital make-up of the electronic states", "method": {"name": "r²SCAN+rVV10, with Löwdin's projections of the states", "program": "our DFT code", "known_error": "In our tests on 61 crystals, our DFT code and VASP agreed within 0.05 eV on a centre and 1 point on a share nine times in ten, but another choice of orbitals often changes a share by 10 to 60% of itself, and typically moves a centre by 0.1 eV, or by 0.3 for an early metal's d and 0.7 for a metal's p."}, "notes": ["Our DFT code projects the states on free atoms' orbitals, made orthogonal by Löwdin's method, and our own script averages over energy, so counts and shares are approximate.", "A shell's centre is the mean energy of the middle 80% of its filled states, over all its element's atoms, and its marks are the means around their 10% and 90% points. Its count includes its share of the bonds, so a formally empty shell has one too.", "Energies are from the valence-band top, and states are counted down to −17 eV. A shell may have gaps between its marks, so its centre is a mean and needn't be a level. Weight in a distant band can pull a mark far out, and the centre too.", "The shares of the highest filled and the lowest empty state are means over any states that are degenerate with them. Those within 0.3 eV can differ, since a flatter band nearby can outweigh that state.", "The rest of the states lies in shells that aren't named, such as most elements' outer s, or in no orbital, as between the atoms. Most metals' empty p shells aren't projected on, so their neighbours' counts and shares take in part of that weight.", "The empty d shell of Sr is projected on for the shares, and not for the counts.", "The d shell of Sr is wide enough to take in part of the neighbours' states, so its weight in the filled states can be too high."], "caution": "The crystal's structure or ground state is in some doubt; see the notes after the results.", "values": {"filled_shells": {"As 4s": {"electrons_per_atom": 1.7, "centre_eV": -10.11, "lower_mark_eV": -11.6, "upper_mark_eV": -7.8}, "As 4p": {"electrons_per_atom": 4.4, "centre_eV": -1.99, "lower_mark_eV": -3.9, "upper_mark_eV": -0.7}, "P 3p": {"electrons_per_atom": 4.5, "centre_eV": -2.09, "lower_mark_eV": -4.1, "upper_mark_eV": -0.7}}, "shares_within_0.3_eV_of_the_valence_band_top_percent": {"P 3p": 47, "As 4p": 31, "Sr 4d": 21, "the rest": 2}, "shares_within_0.3_eV_of_the_conduction_band_bottom_percent": {"Sr 4d": 40, "P 3p": 26, "As 4p": 12, "As 4s": 3, "the rest": 19}, "shares_of_the_highest_filled_state_percent": {"P 3p": 49, "As 4p": 32, "Sr 4d": 18, "the rest": 1}, "shares_of_the_lowest_empty_state_percent": {"Sr 4d": 39, "P 3p": 29, "As 4s": 2, "the rest": 30}}, "structure": {"cell": {"a": 8.134, "c": 6.074}, "sites": [["Sr", "3f", 0.3138, 0, 0], ["Sr", "3g", 0.6378, 0, 0.5], ["As", "2e", 0, 0, 0.2967], ["P", "4h", "1/3", "2/3", 0.1918]], "relaxed_in": "r²SCAN+rVV10", "starting_structure": "a calculated one from the Open Quantum Materials Database"}, "ground_state": {"method": "r²SCAN+rVV10", "program": "our DFT code", "energy_above_hull_meV_per_atom": 10, "magnetic_order": "none"}, "notes_on_the_results": {"notes": ["The remaining notes are on the crystal's structure and ground state.", "At its size, the gap in r²SCAN+rVV10 is typically 20 to 40% too narrow, by our tests, and can be under half the real one."]}, "run_times": {"this_property": ["Our DFT code, r²SCAN+rVV10 single point with density of states, 2 runs (12 atoms, 80 k-points, 576-point k-mesh for the density of states): 26 to 31 s each on 16 vCPUs (AMD EPYC).", "Of these, the runs added for the analysis of the shells (methods run: r²SCAN+rVV10) used 6.9 vCPU-minutes.", "Of these, the runs added for the analysis of the band edges (methods run: r²SCAN+rVV10) used 8.3 vCPU-minutes.", "A calculation may also rest on runs that weren't added for it."]}}